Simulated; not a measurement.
{"formula": "CH3Cl3Te", "space_group": "P2_1/c", "property": "electronic permittivity and Born charges", "method": {"name": "HSE06 perturbation theory, with the ions held, on the structure from r²SCAN+rVV10", "program": "dft", "known_error": "In our tests of HSE06 on 19 crystals without moments, the electronic permittivity was typically 2% from the measured one, and at worst 35% too low."}, "notes": ["The indices and the reflectance, at normal incidence, hold well below the gap and above the vibrations, and the polarisability is by Clausius and Mossotti's relation. A single permittivity is a mean over directions, and the single index and the reflectance follow from the mean electronic permittivity. The principal indices are listed lowest first, and the birefringence is their spread.", "Tensors have x along a and y in the plane of a and b, and a Born tensor is that of the atom at its site's listed position, with a row for each direction of the field. An element's sites are numbered in the structure's order.", "The structure's stability wasn't tested in HSE06.", "The values leave out spin–orbit coupling.", "The remaining notes are on the crystal's structure and ground state.", "The gap in r²SCAN+rVV10 is typically 20 to 30% too narrow, by our tests."], "values": {"electronic_permittivity": 3.43, "refractive_index": 1.85, "principal_refractive_indices": [1.712, 1.903, 1.931], "birefringence": 0.219, "reflectance_below_the_gap": 0.089, "electronic_polarisability_Å3_per_formula_unit": 15.7, "electronic_permittivity_tensor": [[3.71, 0, -0.12], [0, 3.62, 0], [-0.12, 0, 2.95]], "born_charges_e": [{"site": "C", "mean": -0.27, "tensor": [[-0.36, 0.03, 0], [0.14, -0.33, -0.16], [-0.06, -0.12, -0.13]]}, {"site": "H1", "mean": 0.09, "tensor": [[0.19, 0.06, 0.03], [0.05, 0.03, 0.03], [0, -0.1, 0.05]]}, {"site": "H2", "mean": 0.09, "tensor": [[0.1, 0.07, 0.05], [0.05, 0.14, 0.12], [0.07, 0.03, 0.04]]}, {"site": "H3", "mean": 0.09, "tensor": [[0.04, -0.05, 0.01], [-0.02, 0.16, 0.04], [-0.06, -0.02, 0.08]]}, {"site": "Te", "mean": 3.59, "tensor": [[4.52, -0.56, -0.22], [0.28, 4.25, -1.79], [-0.31, -1.3, 1.99]]}, {"site": "Cl1", "mean": -0.97, "tensor": [[-1.67, 0.59, 0.23], [0.71, -0.76, -0.16], [0.54, -0.26, -0.46]]}, {"site": "Cl2", "mean": -1.01, "tensor": [[-0.89, -0.71, -0.42], [-0.85, -1.55, -0.72], [-0.31, -0.46, -0.59]]}, {"site": "Cl3", "mean": -1.62, "tensor": [[-1.93, -1.22, 0.32], [-1.35, -1.94, -0.11], [0.12, -0.33, -0.99]]}]}, "structure": {"cell": {"a": 10.332, "b": 6.287, "c": 10.613, "beta": 121.32}, "sites": [["C", "4e", 0.2196, 0.0409, 0.0411], ["H", "4e", 0.1731, 0.582, 0.4567], ["H", "4e", 0.132, 0.1426, 0.0363], ["H", "4e", 0.3061, 0.1335, 0.037], ["Te", "4e", 0.3254, 0.6186, 0.7473], ["Cl", "4e", 0.1569, 0.0359, 0.3119], ["Cl", "4e", 0.1596, 0.5835, 0.1445], ["Cl", "4e", 0.4964, 0.2467, 0.3648]], "relaxed_in": "r²SCAN+rVV10", "starting_structure": "a measured one from the Crystallography Open Database"}, "ground_state": {"method": "r²SCAN+rVV10", "program": "dft", "energy_above_hull_meV_per_atom": 8, "magnetic_order": "none"}, "run_times": {"this_property": ["HSE06 single point (32 atoms, 9 k-points): 18 s on 16 vCPUs (AMD EPYC).", "HSE06 DFPT permittivity and Born charges with their ground state (32 atoms, 9 k-points, further k-points of its own for the field's response): 76 s on 32 vCPUs (AMD EPYC).", "Together these used 45 vCPU-minutes."]}}